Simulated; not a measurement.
{"formula": "C5H4ClNO2", "space_group": "P2_1/c", "property": "spin–orbit splittings at the band edges", "method": {"name": "r²SCAN with spin–orbit coupling", "program": "dft", "known_error": "In our tests on 11 semiconductors with no atom heavier than tellurium, r²SCAN's split-off energies were typically 5% under the measured ones (in Carrier and Wei, arXiv:cond-mat/0403409), while its gaps are usually too narrow, and its spin splittings have had only one test against measurement (Sakano et al., arXiv:1205.3005)."}, "notes": ["The bands, and so the gap, were made self-consistent with spin–orbit coupling, with no atom moved.", "The crystal has an inversion, which with time reversal keeps every level twofold, so no band's spins are split.", "Coordinates of k are in the reciprocal axes of the conventional cell.", "The remaining notes are on the crystal's structure and ground state.", "In a crystal of molecules, the gap in r²SCAN+rVV10 was typically 35 to 45% narrower than by G₀W₀ in our tests."], "values": {"r²SCAN_gap_without_the_coupling_eV": 2.28, "r²SCAN_gap_with_the_coupling_eV": 2.28, "valence_top_at": "near k = (0.5, 0.33, 0)", "conduction_bottom_at": "Γ", "valence_spin_splitting_meV": 0, "valence_spin_splitting_coefficient_α_eV_Å": 0, "conduction_spin_splitting_meV": 0, "conduction_spin_splitting_coefficient_α_eV_Å": 0}, "structure": {"cell": {"a": 4.191, "b": 10.288, "c": 13.6, "beta": 107.64}, "sites": [["C", "4e", -0.0082, 0.0471, 0.2482], ["C", "4e", 0.0223, 0.525, 0.1503], ["C", "4e", 0.1875, 0.1446, 0.2291], ["C", "4e", 0.3579, 0.2037, 0.4053], ["C", "4e", 0.3757, 0.2278, 0.3077], ["H", "4e", 0.1505, 0.0163, 0.8127], ["H", "4e", 0.1723, 0.0896, 0.5007], ["H", "4e", 0.2033, 0.16, 0.1519], ["H", "4e", 0.4528, 0.1352, 0.7227], ["O", "4e", 0.1978, 0.0619, 0.6243], ["O", "4e", 0.43, 0.676, 0.7089], ["N", "4e", 0.1704, 0.1055, 0.4244], ["Cl", "4e", 0.4279, 0.704, 0.491]], "relaxed_in": "r²SCAN+rVV10", "starting_structure": "a measured one from the Crystallography Open Database"}, "ground_state": {"method": "r²SCAN+rVV10", "program": "dft", "energy_above_hull_meV_per_atom": 276, "magnetic_order": "none"}, "notes_on_the_results": {"notes": ["Without the coupling, neither edge is a threefold level that lies clear of the other bands, so no split-off energy is given.", "The remaining notes are on the crystal's structure and ground state.", "Its volume ends 6% smaller than in the measured structure from which it began. The calculation leaves out thermal and zero-point expansion."]}, "run_times": {"this_property": ["r²SCAN single point, 2 runs (52 atoms): 5 s (20 k-points) and 24 s (72 k-points) on 16 vCPUs.", "r²SCAN single point with band energies, 2 runs (52 atoms, 20 k-points): 7 s (bands at 19 k-points) and 31 s (bands at 53 k-points) on 16 vCPUs.", "r²SCAN+SOC single point with band energies (52 atoms, 20 k-points, with a search for the band edges over many further k-points): 47 s on 16 vCPUs (Intel Xeon).", "Together these used 30 vCPU-minutes."]}}